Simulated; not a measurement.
{"formula": "Mn23C6", "space_group": "Fm-3m", "property": "a calculation that gave no result", "of": {"calculation": "the phonons' Boltzmann equation", "settings": {"functional": "r2SCAN", "temperature": 300, "grain": 100}}, "method": {"name": "the phonons' Boltzmann equation, for the crystal as relaxed in r²SCAN", "program": "dft"}, "notes": ["The remaining notes are on the crystal's structure and ground state.", "A non-collinear magnetic order, of which none was calculated, may be lower.", "r²SCAN can give a metal moments that are too large, or that the real one lacks, and can choose the wrong order.", "r²SCAN's large moments on Mn made several metals' volumes over 5% too large in our tests."], "caution": "The crystal's structure or ground state is in some doubt; see the notes after the results.", "structure": {"cell": {"a": 10.651}, "sites": [["Mn", "4a", 0, 0, 0], ["Mn", "8c", 0.25, 0.25, 0.25], ["Mn", "32f", 0.384, 0.384, 0.384], ["Mn", "48h", 0, 0.1687, 0.1687], ["C", "24e", 0.2832, 0, 0]], "relaxed_in": "r²SCAN", "starting_structure": "a measured one from the Crystallography Open Database"}, "ground_state": {"method": "r²SCAN", "program": "dft", "energy_above_hull_meV_per_atom": 94, "magnetic_order": "ferrimagnetic", "kind_of_order_is_decided_in_this_method": false}, "notes_on_the_results": {"notes": ["The conductivity isn't settled, since in 2 of the first 2 pairs of displaced supercells the electrons settled with other magnetic moments than the crystal's at rest. The supercells have other k-points and another smearing than the ground state, which can change a metal's moments too.", "The remaining notes are on the crystal's structure and ground state.", "The magnetic order is undecided, since the lowest states are too close to rank with confidence.", "In its magnetic order, a distortion strains the crystal by up to 0.4% and shifts atoms by up to 0.10 Å, which is averaged out in the structure that is given."]}, "run_times": {"this_calculation": ["Drawing of randomly displaced supercells: 2 s on 4 vCPUs (AMD EPYC).", "r²SCAN single point, 4 runs (spin-polarised): from 8.7 min (145 atoms, 16 k-points) to 12 min (87 atoms, 32 k-points) on 16 vCPUs (AMD EPYC), summing to 41 min.", "Together these used 11 vCPU-hours."]}}